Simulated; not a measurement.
{"formula": "YCl", "space_group": "R-3m", "property": "Bader charges", "method": {"name": "r²SCAN+rVV10, with Bader's analysis of the density", "program": "our DFT code", "known_error": "In our tests on over 100 crystals, our DFT code's and VASP's mean charges of an element differed by 0.01 e in the median, and by about 0.3 e at most, in perchlorates, where our DFT code's match a calculation with all the electrons."}, "notes": ["A Bader charge is not an oxidation state: in a salt it's usually smaller, and in an alloy it also counts how the atoms share the space.", "Our own script averages the atoms' charges, and gives any maximum of the density on a bond between two like atoms of a non-metal or metalloid to those atoms.", "Electrons between the atoms, as in an electride, count as an atom's unless the density has a maximum there.", "The remaining notes are on the crystal's structure and ground state.", "Without a U, r²SCAN+rVV10 can turn an insulating oxide or halide with moments into a metal.", "r²SCAN+rVV10 can give a metal moments that are too large, or that the real one lacks, and can choose the wrong order."], "caution": "Some of these results are doubtful; see the notes after them.", "values": {"mean_charges_e": {"Y": null, "Cl": -0.8}, "mean_basin_volumes_Å3": {"Y": 23.3, "Cl": 29.9}, "electrons_outside_the_atoms_per_formula_unit": null}, "structure": {"cell": {"a": 3.727, "c": 27.609}, "sites": [["Y", "6c", 0, 0, 0.2169], ["Cl", "6c", 0, 0, 0.3876]], "relaxed_in": "r²SCAN+rVV10", "starting_structure": "a calculated one from the Materials Project"}, "ground_state": {"method": "r²SCAN+rVV10", "program": "our DFT code", "energy_above_hull_meV_per_atom": 42, "magnetic_order": "ferromagnetic", "kind_of_order_is_decided_in_this_method": false}, "notes_on_the_results": {"notes": ["The density has maxima away from the nuclei, whose 0.20 electrons per formula unit belong to no atom.", "Some are so faint that a small change of the density could remove them. Y has +1.00 e with them and about +0.80 without, so its charge is not settled.", "The basins leave out 4% of the cell, where the density is under 0.001 electrons per bohr³ or belongs to no atom.", "The remaining notes are on the crystal's structure and ground state.", "The magnetic order is undecided, since the lowest states are too close to rank with confidence."]}, "run_times": {"this_property": ["Our DFT code, r²SCAN+rVV10 single point with Bader charges (4 atoms, 3,136 k-points, spin-polarised): 30 s on 16 vCPUs (AMD EPYC)."]}}